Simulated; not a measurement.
{"formula": "Pt3Si", "space_group": "C2/m", "property": "lattice thermal conductivity", "of": {"temperature_K": 300}, "method": {"name": "the phonons' Boltzmann equation with three-phonon, four-phonon and isotope scattering but none by electrons, and wave-like tunnelling between branches, on forces from r²SCAN", "program": "The DFT code, phono3py 4.13 and FourPhonon 1.3, with our own scripts for the force constants", "known_error": "In our test on six metals, against the lattice's part in published calculations that have the electrons' scattering, three came within 15% and three were about 2 to 4 times too high, and four carbides and nitrides that we checked for their high values were 4 to 9 times too high."}, "notes": ["The conductivity is a mean over directions, for the perfect lattice as it is at 0 K, whether or not that survives to this temperature.", "The force constants were fitted to the forces in 178 randomly displaced supercells, without the long-range forces of Born charges, which need a gap.", "In r²SCAN the crystal has no gap, or one of under 0.1 eV. Heat that electrons carry, which is most of a good metal's, is left out, and so is their scattering of phonons. In our test, InAs, InSb and black phosphorus, whose calculated gaps are under 0.1 eV, came within 13% of their measured conductivities. Cu, TiC and θ-TaN came within 15% of the lattice's part in published calculations that have that scattering, but W was 4 times as high. Al was about 2 to 3.5 times as high as published even without it. TiN, HfN, TaC and NbC, which were checked for their high values, were 4 to 9 times as high as published lattice parts.", "The strongest bonds set the cubic forces' share, which says little of a loosely held atom.", "The carriers' medians are weighted by the heat that each mode carries, and that of the free path needn't be the product of the other two. These medians follow whichever modes still carry the heat, so more scattering can raise them.", "Branches are counted from the lowest at each wavevector.", "The phonons' mesh has 1,386 wavevectors, and a listed mode's share of the heat is that of all its equivalent wavevectors together. The modes nearest Γ also stand for the longer waves that the mesh misses, so their shares, and those of the lowest frequencies, depend on the mesh.", "Tunnelling between branches is in the conductivity, and is left out of the shares of the heat and of the medians.", "The grains' walls are taken to scatter every phonon. The values by axis within one grain have the bulk crystal's tunnelling.", "An element's sites are numbered in the order in which the structure lists them.", "The heat capacity and the diffusivity too are the vibrations' alone.", "The supercells' electrons are smeared by 0.2 eV, which weakens any anomaly that comes from the Fermi surface.", "Wavevectors q are in the reciprocal axes of the conventional cell.", "The values leave out spin–orbit coupling."], "structure": {"cell": {"a": 7.685, "b": 7.859, "c": 5.39, "beta": 132.98}, "sites": [["Pt", "4g", 0, 0.1827, 0], ["Pt", "4h", 0, 0.2741, 0.5], ["Pt", "4i", 0.2848, 0, 0.6418], ["Si", "4i", 0.2879, 0, 0.0794]], "relaxed_in": "r²SCAN", "starting_structure": "a calculated one from the Materials Project"}, "values": {"conductivity_W_per_m_K": 2.5, "conductivity_by_axis_W_per_m_K": {"a": 3.4, "b": 2.0, "c": 3.0}, "principal_conductivities_W_per_m_K": [2.0, 2.2, 3.4], "isotopically_pure_conductivity_W_per_m_K": 2.6, "conductivity_in_100_nm_grains_W_per_m_K": 2.1, "conductivity_by_axis_within_one_100_nm_grain_W_per_m_K": {"a": 2.8, "b": 1.6, "c": 2.5}, "frequency_below_which_heat_is_carried_in_100_nm_grains_cm-1": {"50%": 60, "90%": 132}, "percent_of_heat_by_the_lowest_three_branches_in_100_nm_grains": 57, "lattice_thermal_diffusivity_mm2_per_s": 0.98, "isochoric_heat_capacity_MJ_per_m3_K": 2.61, "heat_carriers": {"median_free_path_nm": 8.5, "median_speed_km_per_s": 1.6, "median_lifetime_ps": 5.2, "percent_of_heat_capacity_that_carries_half_the_heat": 2.3}, "frequency_below_which_heat_is_carried_cm-1": {"50%": 53, "90%": 127}, "percent_of_heat_by_frequency_cm-1": {"0 to 20": 9, "20 to 40": 27, "40 to 60": 22, "60 to 80": 12, "80 to 100": 9, "100 to 120": 8, "120 to 140": 7, "140 to 160": 3, "over 160": 4}, "percent_of_heat_by_branch": {"1": 19, "2": 19, "3": 26, "4": 4, "5": 3, "6": 2, "7 to 24": 27}, "modes_that_carry_the_most_heat": [{"branch": 3, "at": "q = (1/9, 0, −1/11)", "equivalent_wavevectors": 2, "frequency_cm-1": 26, "speed_km_per_s": 4.5, "lifetime_ps": 33, "percent_of_heat": 2.3}, {"branch": 3, "at": "q = (1/9, 0, 0)", "equivalent_wavevectors": 2, "frequency_cm-1": 28, "speed_km_per_s": 4.1, "lifetime_ps": 30, "percent_of_heat": 2.1}, {"branch": 3, "at": "q = (0, 1/7, 0)", "equivalent_wavevectors": 2, "frequency_cm-1": 25, "speed_km_per_s": 4.0, "lifetime_ps": 33, "percent_of_heat": 2.1}, {"branch": 3, "at": "q = (1/9, 1/7, −1/11)", "equivalent_wavevectors": 4, "frequency_cm-1": 35, "speed_km_per_s": 4.0, "lifetime_ps": 17, "percent_of_heat": 1.8}, {"branch": 3, "at": "q = (0, 0, 1/11)", "equivalent_wavevectors": 2, "frequency_cm-1": 30, "speed_km_per_s": 3.9, "lifetime_ps": 27, "percent_of_heat": 1.6}, {"branch": 3, "at": "q = (1/9, 1/7, 0)", "equivalent_wavevectors": 4, "frequency_cm-1": 37, "speed_km_per_s": 3.9, "lifetime_ps": 14, "percent_of_heat": 1.5}, {"branch": 3, "at": "q = (0, 1/7, 1/11)", "equivalent_wavevectors": 4, "frequency_cm-1": 37, "speed_km_per_s": 3.5, "lifetime_ps": 15, "percent_of_heat": 1.2}, {"branch": 1, "at": "q = (1/9, 0, −1/11)", "equivalent_wavevectors": 2, "frequency_cm-1": 11, "speed_km_per_s": 2.1, "lifetime_ps": 72, "percent_of_heat": 1.2}], "heat_capacity_weighted_anharmonic_linewidth_percent_of_frequency": 2.5, "cubic_forces_at_classical_thermal_displacements_percent_of_harmonic": 20, "four_phonon_percent_of_heat_carrying_phonons_scattering": 7, "tunnelling_percent_of_conductivity": 7}, "ground_state": {"method": "r²SCAN", "program": "dft", "energy_above_hull_meV_per_atom": 72, "magnetic_order": "none"}, "notes_on_the_results": {"notes": ["The direction of the lowest principal value lies along b.", "The conductivity would be 7% higher without four-phonon scattering, and 1% lower in the relaxation-time approximation.", "Our own correction for the longest sound waves, which phono3py's mesh samples poorly, gives 9% of the conductivity.", "Tunnelling isn't calculated again for the mean values without four-phonon scattering, with one isotope of each element and in grains, but is held at 0.18 W/(m K).", "By the fitted force constants, the lowest optical mode at Γ is 68 cm⁻¹, with 100% of its kinetic energy on Pt (48% on Pt2 and 29% on Pt1); and the lowest mode of the waves that double the cell, at q = (1/2, 1/2, 0), is 41 cm⁻¹, with 96% of its kinetic energy on Pt (42% on Pt2 and 30% on Pt3).", "A separate calculation of its harmonic spectrum, by frozen waves, found no imaginary mode at its own wavevectors."]}, "run_times": {"this_property": ["Drawing of randomly displaced supercells: 1 s on 4 vCPUs (Intel Xeon).", "r²SCAN single point, 182 runs: from 12 s (24 atoms, 50 k-points) to 59 s (40 atoms, 80 k-points) on 16 vCPUs (AMD EPYC), summing to 72 min.", "phono3py and FourPhonon, phonon Boltzmann transport with three-phonon scattering and randomly sampled four-phonon processes, after a fit of force constants to given forces (8 atoms, 1,386 three-phonon q-points): 9.1 min on 16 vCPUs (AMD EPYC).", "Together these used 22 vCPU-hours."]}}